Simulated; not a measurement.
{"formula": "CaCuP", "space_group": "P6_3/mmc", "property": "optical response and colour of a metal", "method": {"name": "r²SCAN", "program": "dft", "known_error": "In our tests on 21 metals, its reflectance near 633 nm missed the measured one by 4 percentage points in the median, but by 19 to 28 in copper, TiN and AuAl₂, and in an earlier test by 38 in VN."}, "notes": ["The spectrum is that of independent particles, without local fields or spin–orbit coupling. The free electrons' damping isn't calculated, but taken as 0.1 eV. The transitions between bands are smeared by 0.1 eV, and their lifetimes, which would smooth peaks and dips, are left out.", "A reflectance is a flat surface's at normal incidence, and the colour is that of its mirror reflection in daylight. They and ε are means over polarisations. The film is free-standing and has that mean ε, and the sunlight is AM1.5G. The sphere is far smaller than the wavelength, and a value for a range is a mean over photon energy.", "r²SCAN puts the filled d bands of Cu too high, so any transitions from them begin too low, in a true metal by some tenths of an eV."], "caution": "Some of these results are doubtful; see the notes after them.", "structure": {"cell": {"a": 4.01, "c": 7.894}, "sites": [["Ca", "2a", 0, 0, 0], ["Cu", "2c", "1/3", "2/3", 0.25], ["P", "2d", "1/3", "2/3", 0.75]], "relaxed_in": "r²SCAN", "starting_structure": "a calculated one from the Materials Project"}, "values": {"unscreened_plasma_energy_of_free_electrons_eV": null, "polarisation_of_plasmon_and_onset": "none, as they are those of the mean ε", "lowest_plasmon_eV": null, "interband_onset_eV": 1.8, "reflectance_percent": {"450 nm": 49, "550 nm": 48, "633 nm": 47, "650 nm": 45}, "permittivity_at_633_nm": {"ε1": 27, "ε2": 7.4}, "interband_ε2": {"0.5 eV": 0.01, "0.75 eV": 0.01, "1 eV": 0.0, "1.25 eV": 0.02, "1.5 eV": 0.1, "2 eV": 10, "3 eV": 14, "5 eV": 8.0}, "colour_CIELAB": {"L*": 75, "a*": 1, "b*": 0, "C*": 1}, "sunlight_absorbed_by_an_opaque_piece_percent": 60, "daylight_through_a_10_nm_film_percent": 22, "width_of_hyperbolic_range_eV": 0.0, "absorption_of_a_small_sphere_in_water_um2_per_um3": {"400 to 700 nm": 8.8, "700 to 1350 nm": 0.05}, "mean_interband_ε2_from_800_to_2500_nm": 0.02}, "ground_state": {"method": "r²SCAN", "program": "dft", "energy_above_hull_meV_per_atom": 0, "magnetic_order": "none"}, "notes_on_the_results": {"notes": ["In this method it is a semimetal, whose few free carriers depend on how the Fermi level is smeared. Their plasma energy comes out about 0.6 eV (0.7 across c and 0.4 along c), which is too rough to count as a value, and the plasmon gets none either.", "Up to 8 eV, the mean ε₂ of the transitions between bands has local peaks of 21 at 2.7 eV, 8.8 at 4.1 eV and 7.2 at 7.0 eV. It first reaches 1 at 1.80 eV.", "Between 0.5 and 5 eV, a small sphere of it in water absorbs with its most prominent peak at 3.54 eV, where its cross-section for each volume is 36 μm² per μm³ and ε is 0.20 + 7.7i for the polarisation that absorbs most. By 5 eV that cross-section has risen further, to 56. The sphere's plasmon needs ε₁ near −3.5 and a small ε₂.", "From 4.97 eV to 6.27 eV, ε₁ is negative for one polarisation and positive for another, and that is the widest of several such stretches. But to count as hyperbolic it has to be larger in size than ε₂ in both, and no such range is 0.05 eV wide. Within that stretch it comes nearest at 5.36 eV, where ε is −1.1 + 7.1i across c and 0.64 + 3.9i along c.", "The remaining notes are on the crystal's structure and ground state.", "The ground state's bands, in r²SCAN, touch or overlap only slightly, and that functional can close a real gap."]}, "run_times": {"this_property": ["r²SCAN single point with independent-particle optics (6 atoms, 726 k-points, 43 empty bands): 8.4 min on 4 vCPUs (Intel Xeon)."]}}